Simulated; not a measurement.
{"formula": "Zr3Al", "space_group": "Pm-3m", "property": "relaxed structure and ground state", "method": {"name": "rVV10", "program": "VASP 6.6.1", "in_general": "The crystal is relaxed with density functional theory in VASP, a plane-wave PAW code, using rVV10, a nonlocal van der Waals functional, with spin. DFT starts from a learned potential's guess (PET-MAD or PET-OMat) where that lies near the starting structure, and from the starting structure too where the guess goes far. A few collinear magnetic orders are tried wherever a moment survives, and the relaxation keeps the starting symmetry unless such an order lowers it. All this is at 0 K, for perfectly ordered crystals, without zero-point energy, spin–orbit coupling or a Hubbard U. VASP gives the energies, forces and stresses, and our own optimiser moves the atoms and the cell, with the stress corrected for the finite cutoff."}, "values": {"volume_Å3_per_atom": 21.26, "density_g_per_cm3": 5.87, "formation_energy_eV_per_atom": -0.288, "band_gap_eV": 0.0, "magnetic_order": "none"}, "structure": {"cell": {"a": 4.398}, "sites": [["Zr", "3c", 0, 0.5, 0.5], ["Al", "1a", 0, 0, 0]], "relaxed_in": "rVV10", "starting_structure": "a calculated one from the Materials Project", "before_relaxation": {"space_group": "Pm-3m", "cell": {"a": 4.377}, "sites": [["Zr", "3c", 0, 0.5, 0.5], ["Al", "1a", 0, 0, 0]]}}, "notes_on_the_results": {"notes": ["Relaxed Zr₃Al: space group Pm-3m, 4 atoms in the primitive cell, 21.26 Å³ per atom, 5.87 g/cm³", "Neighbours: Zr has 8 Zr at 3.11 Å and 4 Al at 3.11 Å [cuboctahedron]. Al has 12 Zr at 3.11 Å [cuboctahedron].", "Formation energy: −0.288 eV per atom, from hcp Zr (space group P6_3/mmc) and fcc Al (space group Fm-3m).", "Magnetism: no moments. No lower state came from starting with parallel or opposed spins.", "Band gap (rVV10): none, so it is a metal. The density of states at the Fermi level, averaged over about 0.1 eV, is 0.72 per eV per atom."]}, "run_times": {"this_calculation": ["VASP, rVV10 single point, 9 runs (light settings): from 15 s (4 atoms, 7×7×7 k-mesh) to 61 s (8 atoms, 216 k-points, spin-polarised) on 16 vCPUs, summing to 5.0 min.", "The learned potential PET-OMat, finite-difference Hessian to precondition DFT's relaxation, 2 runs (4 atoms): 11 s each on 4 vCPUs (AMD EPYC).", "VASP, rVV10 relaxation, 2 runs (4 atoms, 3 steps): 66 s (256 k-points) and 94 s (1,372 k-points) on 16 vCPUs (AMD EPYC).", "VASP, rVV10 single point with band energies (4 atoms, 500 k-points, bands at 68 k-points): 31 s on 16 vCPUs (AMD EPYC).", "Together these used 2.2 vCPU-hours."]}}